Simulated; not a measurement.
{"formula": "V2Fe3Ge2", "space_group": "R3m", "property": "surface energy and band edges", "of": {"face": "(0 1 -1 5)", "terminations": ["V, with Fe at 0.22 Å and Ge at 0.67 Å beneath it as cut", "Ge, with Fe at 0.24 Å and V at 0.65 Å beneath it as cut"]}, "method": {"name": "r²SCAN on a slab, with HSE06 for the band edges that are marked so", "program": "dft", "known_error": "In our tests on ten faces, ionisation energies were on average 0.4 eV off in HSE06 and 0.8 in r²SCAN, and up to 1.1 and 1.7 too low (MgO), and seven faces' affinities 0.3 and 0.4 eV off on average, and up to 0.9 and 1.2; the surface energy is untested."}, "notes": ["The slab has no spin, so any moment that Fe would take up at the face is left out.", "The band edges given are the crystal's own.", "The surface stress is rough: in our test on one face of a metal, it went from 0.8 to 1.9 N/m with the mesh and the thickness.", "The slab's two sides differ, so its energy and stress are their means, and any pair of numbers is in the order of the terminations.", "The slab is bare and stoichiometric. A learned potential (PET-OMat) chose its cut and starting positions, from which r²SCAN relaxed it, with its middle held. A reconstruction may have been missed.", "The remaining notes are on the crystal's structure and ground state.", "r²SCAN puts the magnetic metals Cr, Fe and Co too low in energy beside many of their compounds, so one that has been made can seem unstable, most of all where that element is among its competing phases.", "In an intermetallic compound, boride, carbide or silicide of a transition metal, the gap in r²SCAN can be too wide as well as too narrow."], "caution": "Some of these results are doubtful; see the notes after them.", "values": {"mean_surface_energy_J_per_m2": 2.65, "ionisation_energy_eV": [4.4, 4.86], "electron_affinity_eV": [3.94, 4.4], "ionisation_energy_hse06_eV": [4.44, 5.0], "electron_affinity_hse06_eV": [3.18, 3.75], "work_function_eV": [4.22, 4.68], "mean_tensile_surface_stress_averaged_over_directions_N_per_m": 1.9, "outer_atoms_move_out_from_slab_middle_A": [{"V": -0.25}, {"Ge": -0.18}]}, "structure": {"cell": {"a": 3.95, "c": 19.142}, "sites": [["V", "3a", 0, 0, 0], ["V", "3a", 0, 0, 0.4904], ["Fe", "3a", 0, 0, 0.1226], ["Fe", "3a", 0, 0, 0.6177], ["Fe", "3a", 0, 0, 0.8707], ["Ge", "3a", 0, 0, 0.2522], ["Ge", "3a", 0, 0, 0.7414]], "relaxed_in": "r²SCAN", "starting_structure": "a calculated one from the Open Quantum Materials Database", "slab": {"atoms": 49, "thickness_A": 17.9, "surface_cell": {"a": 3.95, "b": 8.78, "gamma": 77.0}}}, "ground_state": {"method": "r²SCAN", "program": "dft", "energy_above_hull_meV_per_atom": 86, "magnetic_order": "none"}, "notes_on_the_results": {"notes": ["The slab has no gap, because its faces have states of their own or charge passes between them. Moments or a larger reconstruction could open a gap and lower the energy.", "HSE06 was run on a mesh that is coarse for a slab with no gap, so its band edges are less sure.", "HSE06 changes the step in potential across the face by 0.4 eV, far more than usual, so its band edges are less sure.", "The cut breaks 20.7 V–Ge (2.69 to 2.92 Å), 14.8 Fe–Ge (2.36 to 2.48 Å) and 14.8 V–Fe (2.37 to 2.48 Å) bonds per nm², besides 11.8 Fe–Fe (2.75 to 2.76 Å) contacts, for the two new faces together."]}, "run_times": {"this_property": ["The learned potential PET-OMat, first guess at the structure, which DFT may not use (7 atoms): 11 s on 4 vCPUs (AMD EPYC).", "The learned potential PET-OMat, screening and relaxations of candidate slabs, 4 runs (at most 128 atoms): from 54 s (1 face) to 2.2 min (14 faces) on 16 vCPUs, summing to 5.1 min.", "r²SCAN single point, 13 runs: from 16 s (7 atoms, 384 k-points) to 2.1 min (7 atoms, 2,352 k-points) on 4 vCPUs, summing to 12 min.", "r²SCAN single point, 26 runs: from 18 s (21 atoms, 196 k-points, cell with vacuum) to 4.5 min (84 atoms, 56 k-points, cell with vacuum) on 16 vCPUs, summing to 49 min.", "r²SCAN relaxation in a fixed cell, 15 runs (cell with vacuum): from 26 s (28 atoms, 24 k-points, 7 steps) to 6.8 min (84 atoms, 30 k-points, 6 steps) on 16 vCPUs, summing to 34 min.", "HSE06 single point with band energies (7 atoms, 196 k-points, bands at 4 k-points): 28 s on 16 vCPUs (AMD EPYC).", "r²SCAN single point with band energies, 2 runs (7 atoms, bands at 1 k-point): 7 s (196 k-points) and 8 s (256 k-points) on 4 vCPUs (AMD EPYC).", "HSE06 single point, 5 runs (cell with vacuum): from 3.0 min (28 atoms, 18 k-points) to 5.5 min (56 atoms, 9 k-points) on 16 vCPUs (AMD EPYC), summing to 22 min.", "Together these used 30 vCPU-hours.", "These runs were for 6 cuts of its faces together."]}}